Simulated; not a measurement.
{"material": "Mo(110) on VSi-ended V₃Si(001) (A15 structure)", "family": "metal films on silicides and a germanide", "design": {"metal": "Mo(110)", "substrate": "V3Si(001):VSi"}, "interface": "Mo(110) on VSi-ended V₃Si(001) (A15 structure)", "metal_structure": "bcc", "model": "A clean film on a clean face, at 0 K. It is strained to a common cell with at least six of its atoms to a layer, and never to a smaller one or a multiple of that, even where the two lattices match, so it usually meets the face at many different sites. The work of adhesion is the work to part them, or twice the metal's surface energy if that is less. The contact angle follows from it by the Young–Dupré equation.", "method": "r²SCAN+rVV10 with PAW at 450 eV, in the DFT code. The learned potential PET-MAD searched for the face's reconstruction and the film's placing, and DFT relaxed the lowest that it found, with the ceramic's lower half held and the film's outer layers rigid. There is no dipole correction. Each material's crystal and surface energy, and an insulator's band edges, were calculated once beforehand, and aren't among this design's timed runs.", "check_against_measurements": {"summary": "No measurement of wetting was found for these crystals, so the values are unchecked. On insulating oxides and halides, the same method's changes were 0.73 J/m² off, against 0.84 for predicting none.", "properties": {}}, "warnings": ["This face's ending names its highest atoms, or an ionic crystal's highest cation, which needn't make up its whole outer plane."], "work_of_adhesion_J_per_m2": 5.18, "work_to_part_J_per_m2": 5.18, "work_to_part_before_sides_relax_J_per_m2": 5.43, "work_to_part_by_PET_MAD_J_per_m2": 4.53, "given_back_as_sides_relax_J_per_m2": {"film": 0.16, "ceramic": 0.09}, "contact_angle_degrees": 58, "metal_surface_energy_J_per_m2": 3.37, "ceramic_surface_energy_mean_of_both_faces_J_per_m2": 2.97, "first_layer_above_highest_ceramic_atom_angstrom": 2.12, "first_layer_to_nearest_ceramic_atom": {"Mo–V": {"least_angstrom": 2.56, "mean_angstrom": 2.62, "film_atoms": 6, "film_atoms_near_the_least": 6, "near_means_within_angstrom": 0.35}, "Mo–Si": {"least_angstrom": 2.62, "mean_angstrom": 2.72, "film_atoms": 6, "film_atoms_near_the_least": 6, "near_means_within_angstrom": 0.35}}, "in_the_top_angstrom_of_a_cell_of_the_bare_face": "1 Si and 3 V", "area_angstrom2": 43.6, "film_principal_strains": [0.0501, -0.0099], "angle_as_laid_between_film_shortest_in_plane_bond_and_face_shortest_repeat_degrees": 33.7, "k_mesh": [5, 3, 1], "crystals": ["V₃Si is indexed in Pm-3n, with a = 4.668 Å, as DFT relaxed it. It started from the Crystallography Open Database's entry 2300555, which PET-MAD relaxed first."], "structure_relaxed_by_PET_MAD": {"cell_angstrom": [[4.668, 0.0, 0.0], [0.0, 9.337, 0.0], [0.0, 0.0, 27.785]], "elements": ["V", "V", "V", "V", "Si", "Si", "V", "V", "V", "V", "V", "V", "Si", "Si", "V", "V", "V", "V", "V", "V", "Si", "Si", "V", "V", "V", "V", "V", "V", "Si", "Si", "V", "V", "Mo", "Mo", "Mo", "Mo", "Mo", "Mo", "Mo", "Mo", "Mo", "Mo", "Mo", "Mo", "Mo", "Mo", "Mo", "Mo", "Mo", "Mo", "Mo", "Mo", "Mo", "Mo", "Mo", "Mo"], "positions_angstrom": [[2.473, 5.835, 13.474], [2.2, 1.166, 13.471], [2.207, 8.153, 13.498], [2.466, 3.484, 13.497], [4.517, 9.33, 13.571], [4.824, 4.662, 13.57], [4.675, 6.998, 12.586], [4.668, 2.329, 12.586], [1.14, -0.001, 11.279], [1.201, 4.667, 11.238], [3.475, -0.002, 11.238], [3.535, 4.667, 11.28], [2.335, 7.004, 11.239], [2.336, 2.335, 11.238], [0.003, 7.003, 10.129], [0.003, 2.334, 10.128], [2.334, 5.836, 8.934], [2.334, 1.167, 8.934], [2.334, 8.17, 8.934], [2.334, 3.501, 8.934], [0.0, 0.0, 8.934], [0.0, 4.668, 8.934], [4.668, 7.002, 7.685], [4.668, 2.334, 7.685], [1.12, 0.0, 6.643], [1.12, 4.669, 6.643], [3.548, 9.336, 6.643], [3.548, 4.668, 6.643], [2.334, 7.002, 6.595], [2.334, 2.334, 6.595], [0.0, 7.002, 5.5], [0.0, 2.334, 5.5], [3.517, 10.837, 15.615], [5.79, 12.37, 15.618], [3.45, 13.942, 15.772], [5.83, 15.506, 15.618], [3.56, 17.038, 15.619], [5.896, 9.274, 15.772], [3.515, 9.264, 17.865], [5.847, 10.826, 17.839], [3.487, 12.375, 17.842], [5.834, 13.932, 17.864], [3.501, 15.495, 17.839], [5.862, 17.044, 17.842], [3.507, 10.82, 20.062], [5.841, 12.376, 20.062], [3.507, 13.932, 20.062], [5.841, 15.489, 20.062], [3.507, 17.045, 20.062], [5.841, 9.264, 20.062], [3.507, 9.264, 22.285], [5.841, 10.82, 22.285], [3.507, 12.376, 22.285], [5.841, 13.932, 22.285], [3.507, 15.489, 22.285], [5.841, 17.045, 22.285]]}, "structure_relaxed_by_DFT": {"cell_angstrom": [[4.668, 0.0, 0.0], [0.0, 9.337, 0.0], [0.0, 0.0, 27.785]], "elements": ["V", "V", "V", "V", "Si", "Si", "V", "V", "V", "V", "V", "V", "Si", "Si", "V", "V", "V", "V", "V", "V", "Si", "Si", "V", "V", "V", "V", "V", "V", "Si", "Si", "V", "V", "Mo", "Mo", "Mo", "Mo", "Mo", "Mo", "Mo", "Mo", "Mo", "Mo", "Mo", "Mo", "Mo", "Mo", "Mo", "Mo", "Mo", "Mo", "Mo", "Mo", "Mo", "Mo", "Mo", "Mo"], "positions_angstrom": [[2.503, 5.832, 13.482], [2.171, 1.156, 13.482], [2.181, 8.146, 13.494], [2.492, 3.474, 13.496], [4.483, 9.316, 13.556], [4.86, 4.648, 13.557], [4.678, 6.987, 12.578], [4.664, 2.317, 12.577], [1.149, -0.008, 11.292], [1.21, 4.662, 11.223], [3.462, -0.006, 11.224], [3.526, 4.661, 11.293], [2.337, 6.996, 11.223], [2.336, 2.329, 11.225], [0.002, 7.0, 10.123], [0.002, 2.332, 10.123], [2.334, 5.836, 8.934], [2.334, 1.167, 8.934], [2.334, 8.17, 8.934], [2.334, 3.501, 8.934], [0.0, 0.0, 8.934], [0.0, 4.668, 8.934], [4.668, 7.002, 7.685], [4.668, 2.334, 7.685], [1.12, 0.0, 6.643], [1.12, 4.669, 6.643], [3.548, 9.336, 6.643], [3.548, 4.668, 6.643], [2.334, 7.002, 6.595], [2.334, 2.334, 6.595], [0.0, 7.002, 5.5], [0.0, 2.334, 5.5], [3.525, 10.849, 15.626], [5.788, 12.364, 15.635], [3.463, 13.944, 15.774], [5.809, 15.518, 15.623], [3.546, 17.033, 15.628], [5.875, 9.28, 15.772], [3.503, 9.267, 17.866], [5.842, 10.835, 17.845], [3.49, 12.374, 17.847], [5.832, 13.941, 17.867], [3.495, 15.501, 17.846], [5.852, 17.043, 17.851], [3.502, 10.824, 20.03], [5.836, 12.38, 20.03], [3.502, 13.936, 20.03], [5.836, 15.492, 20.03], [3.502, 17.048, 20.03], [5.836, 9.268, 20.03], [3.502, 9.268, 22.253], [5.836, 10.824, 22.253], [3.502, 12.38, 22.253], [5.836, 13.936, 22.253], [3.502, 15.492, 22.253], [5.836, 17.048, 22.253]]}, "run_times": ["search of a film's placings with PET-MAD (56 atoms): 77 s on 16 vCPUs (AMD EPYC).", "r²SCAN+rVV10 relaxation of a slab, 5 runs (24 to 56 atoms): 37 to 272 s each on 16 vCPUs (AMD EPYC, Intel Xeon)."]}